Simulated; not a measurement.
{"property": "adsorption energy", "adsorbate": "HCl", "adsorbate_name": "hydrogen chloride", "adsorbate_formula": "HCl", "surface": "TiN(111), with a full layer of F in the places of the next N", "series": ["Adsorption of the hydrides of Si, P, S and Cl on TiN(111), with a full layer of F in the places of the next N, changing the element", "Adsorption of the hydrogen halides on TiN(111), with a full layer of F in the places of the next N, changing the halogen", "Adsorption of HCl on TiN(111), changing how the surface is ended"], "definition": "The energy of the slab with one adsorbate, less those of the relaxed clean slab and the free adsorbate, so that a negative one means binding. It has no zero-point, thermal or spin–orbit term.", "method": "Plane-wave PAW DFT, with a dipole correction and Gaussian smearing of 0.2 eV, extrapolated to none. r²SCAN+rVV10 relaxed the slabs at a cutoff of 570 eV with a shifted 2×2 mesh, and their energies are single points with a shifted 3×3 mesh. rev-vdW-DF2 and vdW-DF2 each relaxed the lowest structure and its references again, with no search of its own (so a looser form may be lower in it) and with the slab scaled to its own lattice, at 510 eV (570 for vdW-DF2). The free adsorbate is in a box, at Γ with 0.01 eV of smearing. The DFT code's cutoffs are the middle of a smooth edge, and its single points have its search for lower electronic states. The slab's runs have no spin.", "slab": "The slab was cut from the bulk crystal, with 7 atomic layers, of which 4 are Ti. The lowest 3 are held at the bulk's places. A held layer of O covers its back. Its cell has 48 Ti, 36 N, 12 F and 12 O, and one adsorbate on one side, which is 1.08 per nm².", "search": "The learned potential PET-MAD with D3 and another learned potential proposed poses from 208 starts and 24 further moves. DFT took a few steps in 10 trials, and went on to relax 4. The search was for the whole molecule, and didn't look for its reactions, whose products may lie much lower. Starts were put in contact, so a barrier may lie between the gas and a structure here.", "known_errors": "This sort of face wasn't checked against measurements. On others r²SCAN+rVV10 mostly bound small adsorbates too strongly, with mean errors of 23% for atoms, radicals and CO on bare metals, 31% for other molecules there and 41% on bare conducting compounds. Against the RPA on its own structures, on Cu, Ru, Mo and TiN, r²SCAN+rVV10 bound molecules more strongly by 0.42 eV on average (44%, in 38 cases), and atoms and radicals by 0.45 eV (12%, in 17). rev-vdW-DF2 did so by 21% and 13%. In 70 random cases, two searches that were at least as thorough as this one differed by over 0.05 eV in five (by up to 1.2 eV, or about 50%), and in a sixth only one of them found a minimum with the molecule whole. So a lower structure is missed in a few per cent or more. In 25 cases, 1.3 to 2 times the area moved the energy by 0.02 eV on average (1%), and 0.19 at most. On ten metallic faces two more held layers moved CO's and O's energies by 0.06 eV on average (2%), and by 0.13 at most.", "notes": ["The full, ordered layer is an idealised ending."], "adsorption_energy_eV": {"r²SCAN+rVV10": -0.15, "rev-vdW-DF2": -0.12, "vdW-DF2": -0.15}, "agreement": "The 3 functionals agree on the sign. They span 0.03 eV, or 20% of r²SCAN+rVV10's value.", "in_r²SCAN+rVV10": {"geometry": {"about": "A bond here is a distance within 0.4 Å of the sum of two covalent radii, or 0.3 Å with H.", "binding": "No atom of it is within bonding distance of the surface. It donates 1 hydrogen bond.", "hydrogen_bonds_ang": [{"adsorbate Cl–H···F": 2.1}], "height_of_its_lowest_Cl_over_the_outermost_F_ang": 2.89, "its_most_changed_bonds_free_and_adsorbed_ang": {"Cl–H": [[1.278, 1.282]]}, "largest_move_in_the_slab_but_for_H_ang": {"F": 0.02}, "shortest_distance_to_its_periodic_images_ang": 9.5}, "parts_of_the_energy_eV": {"straining_the_slab": 0.01, "straining_the_adsorbate": 0.0, "joining_the_two_in_those_shapes": -0.16}, "rVV10's_term_within_the_whole_eV": -0.1, "bader_charges_e": {"net_on_the_adsorbate's_atoms": 0.0, "at_its_closest_bonds_before_and_after": {"adsorbate H": [0.29, 0.31], "surface F (which had bonds to 3 Ti)": [-0.79, -0.8]}}, "dipole_of_the_free_adsorbate_debye": 1.12, "work_function_clean_and_covered_eV": [4.33, 4.69], "d_band_centre_of_the_clean_site_from_the_fermi_level_eV": {"Ti": 0.66}, "vibrations": {"about": "Harmonic and unscaled. The slab is fixed. Modes against the surface are rough, and those under 100 cm⁻¹ aren't listed.", "free_per_cm": [2974], "adsorbed_per_cm": [2922, 217, 186], "change_of_zero_point_energy_on_adsorption_eV": 0.03}, "structure": {"about": "In Å, from the slab's nearest atom, with z along the outward normal.", "cell_ang": [[10.347, 0.0, 0.0], [-5.174, 8.961, 0.0], [0.0, 0.0, 26.0]], "adsorbate": ["Cl 0.70 1.28 2.94", "H 0.28 0.49 2.02"], "nearest_atoms_of_the_slab": ["F 0.00 0.00 0.00", "F -0.02 3.00 0.06", "F 2.61 1.48 0.06", "Ti 0.89 1.55 -1.19", "F -2.57 1.51 0.11", "F 2.59 -1.47 0.11", "Ti -1.79 0.02 -1.19", "Ti 0.92 -1.54 -1.19", "F -2.57 -1.50 0.07", "F -0.02 -2.97 0.07"]}}, "as_the_other_functionals_relaxed_it": {"rev-vdW-DF2": {"lattice_longer_by_percent": 0.1, "distance_from_its_H_to_Ti_ang": 3.52}, "vdW-DF2": {"lattice_longer_by_percent": 2.5, "distance_from_its_H_to_Ti_ang": 3.55}}, "orbital_levels_from_the_vacuum_eV": {"about": "An empty level within 1.2 eV of the vacuum is left out.", "r²SCAN+rVV10": {"free_adsorbate": {"highest_filled": -8.34}}}, "runs_below": "They are those on the slab with its adsorbate, and any that ran out of memory. The references' had like inputs, and are left out with their warnings. The first steps were stopped after six on purpose, which the DFT code can call a failure.", "run_times": ["relaxations with a learned potential, and not DFT (110 atoms): 21 s on one shared H100.", "search for poses with the learned potential PET-MAD-S 1.6.0 and D3 (110 atoms): 446 s on 16 vCPUs (Intel Xeon).", "r²SCAN+rVV10 first steps from several poses in the DFT code, 3 runs (110 atoms): 599 to 957 s each on 8 vCPUs (AMD EPYC).", "r²SCAN+rVV10 relaxation, 4 runs (110 atoms): 87 to 348 s each on 8 vCPUs (AMD EPYC).", "r²SCAN+rVV10 forces at displaced structures, for vibrations, in the DFT code (110 atoms): 760 s on 8 vCPUs (AMD EPYC).", "r²SCAN+rVV10 single point, 4 runs (110 atoms): 458 to 672 s each on 8 vCPUs (AMD EPYC).", "rev-vdW-DF2 relaxation (110 atoms): 454 s on 8 vCPUs (AMD EPYC).", "rev-vdW-DF2 single point (110 atoms): 120 s on 8 vCPUs (AMD EPYC).", "vdW-DF2 relaxation (110 atoms): 346 s on 8 vCPUs (AMD EPYC).", "vdW-DF2 single point (110 atoms): 154 s on 8 vCPUs (AMD EPYC)."]}